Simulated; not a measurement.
{"formula": "ScPO4", "space_group": "P6_422", "property": "orbital make-up of the electronic states", "method": {"name": "r²SCAN, with Löwdin's projections of the states", "program": "our DFT code", "known_error": "In our tests on 61 crystals, our DFT code and VASP agreed within 0.05 eV on a centre and 1 point on a share nine times in ten, but another choice of orbitals often changes a share by 10 to 60% of itself, and typically moves a centre by 0.1 eV, or by 0.3 for an early metal's d and 0.7 for a metal's p."}, "notes": ["Our DFT code projects the states on free atoms' orbitals, made orthogonal by Löwdin's method, and our own script averages over energy, so counts and shares are approximate.", "A shell's centre is the mean energy of the middle 80% of its filled states, over all its element's atoms, and its marks are the means around their 10% and 90% points. Its count includes its share of the bonds, so a formally empty shell has one too.", "What a shell has below the lowest energy that is counted, as in the 2s bands of N, O and F, is left out, so its count can be short.", "Energies are from the valence-band top, and states are counted down to −12 eV. A shell may have gaps between its marks, so its centre is a mean and needn't be a level. Weight in a distant band can pull a mark far out, and the centre too.", "The shares of the highest filled and the lowest empty state are means over any states that are degenerate with them. Those within 0.3 eV can differ, since a flatter band nearby can outweigh that state.", "The rest of the states lies in shells that aren't named, such as most elements' outer s, or in no orbital, as between the atoms. At the lowest empty state it is so large that the named shells are a poor description. Most metals' empty p shells aren't projected on, so their neighbours' counts and shares take in part of that weight.", "The d shell of Sc is wide enough to take in part of the neighbours' states, so its weight in the filled states can be too high.", "The remaining notes are on the crystal's structure and ground state.", "The gap in r²SCAN is typically 20 to 30% too narrow, by our tests."], "structure": {"cell": {"a": 5.501, "c": 12.234}, "sites": [["Sc", "3c", 0.5, 0, 0], ["P", "3d", 0.5, 0, 0.5], ["O", "12k", 0.1842, 0.4297, 0.7612]], "relaxed_in": "r²SCAN", "starting_structure": "a calculated one from the Open Quantum Materials Database"}, "values": {"filled_shells": {"Sc 3d": {"electrons_per_atom": 1.2, "centre_eV": -2.84, "lower_mark_eV": -5.9, "upper_mark_eV": -0.5}, "P 3p": {"electrons_per_atom": 1.0, "centre_eV": -4.68, "lower_mark_eV": -5.2, "upper_mark_eV": -2.1}, "O 2p": {"electrons_per_atom": 5.0, "centre_eV": -2.35, "lower_mark_eV": -5.5, "upper_mark_eV": -0.3}}, "shares_within_0.3_eV_of_the_valence_band_top_percent": {"O 2p": 97, "Sc 3d": 2, "the rest": 1}, "shares_within_0.3_eV_of_the_conduction_band_bottom_percent": {"Sc 3d": 84, "O 2p": 5, "P 3p": 4, "the rest": 7}, "shares_of_the_highest_filled_state_percent": {"O 2p": 99, "the rest": 1}, "shares_of_the_lowest_empty_state_percent": {"Sc 3d": 32, "O 2p": 2, "the rest": 67}}, "ground_state": {"method": "r²SCAN", "program": "our DFT code", "energy_above_hull_meV_per_atom": 156, "magnetic_order": "none"}, "notes_on_the_results": {"notes": ["The remaining notes are on the crystal's structure and ground state.", "The crystal lies 156 meV per atom above another structure of this formula, a measured one (COD 9001949) in space group I4_1/amd."]}, "run_times": {"this_property": ["Our DFT code, r²SCAN single point with density of states (18 atoms, 108 k-points, 720-point k-mesh for the density of states): 24 s on 16 vCPUs (Intel Xeon)."]}}